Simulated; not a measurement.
{"formula": "Fe3O2(PO4)2", "space_group": "P2_1/c", "property": "phonon spectrum", "method": {"name": "harmonic phonons by finite displacements in r²SCAN+U", "program": "The DFT code for the forces and phonopy 4.13 for the interpolation, with our own scripts for the force constants and sums", "known_error": "In our tests of r²SCAN on magnetic insulators, mostly with a U, the highest optical frequency at Γ, without any longitudinal shift, was typically 1% from the measured one and at worst 35% (17 crystals), and the entropy, which lacks the spins' part, up to 22% too low (4)."}, "notes": ["The force constants are from frozen waves at 8 distinct wavevectors, on a superlattice that is at least 14 Å across.", "Its magnetic state has less symmetry than its space group, as has any distortion that comes with it, which can split modes, and where it makes two kinds of one named point, the softer is listed.", "The LO–TO splitting is from Born charges and ε∞ found by perturbation theory with PBEsol+U, on the crystal as relaxed in PBEsol+U, with a U of 3.5 eV on Fe, so the longitudinal modes and the highest frequency are less sure than the rest.", "The optical frequencies at Γ are without the shift of the longitudinal modes.", "The sums over the modes are given whether or not the crystal survives to each temperature, and leave out anharmonicity, thermal expansion and the spins' part.", "An instability between the calculated wavevectors could be missed, as could a weak one to a uniform strain.", "The Debye temperature is that of a Debye spectrum with the same mean frequency, and can lie far from the usual one, which rests on the sound waves.", "The dispersion's lines are in the reciprocal axes of the conventional cell, and run from Γ up to the wave that doubles the primitive cell. A point with * is interpolated, which is least sure for the lowest branches, and can make a real mode imaginary. At ζ = 0 the longitudinal modes have their shift for that direction.", "Wavevectors q are in the reciprocal axes of the conventional cell.", "The remaining notes are on the crystal's structure and ground state.", "In our tests on oxides, the gap in r²SCAN with a U missed measured ones by 0.5 eV on average, and was about as often too wide as too narrow.", "r²SCAN+U can choose the wrong magnetic order, or give one to a crystal that really has none."], "caution": "The crystal's structure or ground state is in some doubt; see the notes after the results.", "values": {"has_imaginary_modes": false, "highest_frequency_cm-1": 1229, "optical_frequencies_at_gamma_cm-1": [81, 89, 107, 110, 116, 121, 128, 133, 150, 151, 160, 162, 164, 186, 187, 189, 192, 206, 208, 212, 214, 235, 241, 255, 264, 266, 268, 279, 291, 293, 298, 302, 314, 317, 327, 331, 332, 337, 346, 350, 363, 364, 367, 376, 384, 385, 397, 401, 411, 419, 425, 439, 452, 454, 468, 536, 549, 558, 561, 571, 574, 578, 587, 589, 596, 603, 604, 605, 610, 630, 659, 894, 928, 966, 970, 980, 1015, 1026, 1028, 1060, 1064, 1071, 1075, 1092, 1113, 1141, 1143], "highest_longitudinal_frequency_at_gamma_cm-1": 1221, "frequencies_at_zone_boundary_cm-1": {"q = (1/2, 0, 0)": [55, 74, 104, 108, 110, 118, 122, 123, 136, 141, 145, 150, 153, 165, 168, 170, 173, 180, 183, 187, 192, 198, 200, 205, 210, 228, 258, 260, 267, 269, 278, 288, 290, 295, 298, 314, 317, 326, 332, 336, 345, 347, 348, 364, 366, 374, 383, 390, 395, 397, 399, 407, 429, 437, 440, 448, 457, 476, 535, 545, 557, 560, 571, 579, 584, 584, 588, 596, 601, 604, 607, 614, 632, 678, 893, 932, 972, 976, 1005, 1006, 1023, 1028, 1068, 1068, 1075, 1077, 1097, 1099, 1139, 1229], "q = (0, 0, 1/2)": [75, 75, 102, 102, 124, 124, 125, 125, 139, 139, 144, 144, 147, 147, 165, 165, 174, 174, 177, 177, 197, 197, 222, 222, 229, 229, 244, 244, 269, 269, 279, 279, 297, 297, 313, 313, 326, 326, 332, 332, 349, 349, 353, 353, 367, 367, 380, 380, 393, 393, 406, 406, 432, 432, 447, 447, 477, 477, 544, 544, 559, 559, 566, 566, 591, 591, 596, 596, 601, 601, 613, 613, 647, 647, 913, 913, 988, 988, 990, 990, 1028, 1028, 1068, 1068, 1079, 1079, 1123, 1123, 1142, 1142], "q = (1/2, 1/2, 0)": [76, 77, 90, 91, 101, 102, 110, 110, 122, 124, 136, 137, 144, 145, 167, 167, 187, 188, 195, 196, 205, 208, 228, 228, 231, 231, 250, 252, 257, 258, 280, 280, 296, 299, 308, 308, 324, 325, 333, 334, 336, 341, 348, 354, 367, 369, 385, 386, 389, 390, 411, 415, 433, 434, 457, 460, 462, 463, 535, 538, 555, 561, 569, 573, 586, 590, 592, 594, 599, 608, 617, 621, 639, 658, 928, 932, 956, 958, 995, 996, 1032, 1033, 1063, 1065, 1071, 1076, 1111, 1114, 1168, 1168], "q = (1/2, 0, 1/2)": [77, 77, 92, 92, 104, 104, 116, 116, 128, 128, 145, 145, 157, 157, 170, 170, 180, 180, 190, 190, 198, 198, 204, 204, 230, 230, 245, 245, 274, 274, 288, 288, 292, 292, 315, 315, 328, 328, 331, 331, 338, 338, 353, 353, 366, 366, 384, 384, 393, 393, 408, 408, 432, 432, 441, 441, 474, 474, 547, 547, 553, 553, 572, 572, 578, 578, 593, 593, 606, 606, 613, 613, 663, 663, 909, 909, 975, 975, 1007, 1007, 1028, 1028, 1063, 1063, 1075, 1075, 1103, 1103, 1167, 1167], "q = (0, 1/2, 0)": [79, 81, 86, 89, 112, 114, 122, 124, 131, 132, 148, 151, 155, 155, 166, 166, 173, 174, 190, 190, 195, 196, 211, 215, 215, 216, 248, 249, 270, 270, 285, 285, 299, 299, 302, 306, 326, 328, 331, 332, 346, 347, 353, 356, 372, 372, 386, 386, 402, 402, 408, 415, 436, 438, 451, 452, 462, 463, 540, 540, 551, 556, 570, 577, 581, 584, 588, 590, 606, 608, 616, 619, 646, 656, 920, 923, 972, 973, 1001, 1003, 1023, 1025, 1064, 1064, 1082, 1087, 1118, 1130, 1145, 1148], "q = (0, 1/2, 1/2)": [82, 82, 85, 85, 103, 103, 118, 118, 119, 119, 138, 138, 152, 152, 163, 163, 183, 183, 194, 194, 209, 209, 210, 210, 235, 235, 253, 253, 264, 264, 278, 278, 298, 298, 318, 318, 324, 324, 332, 332, 350, 350, 352, 352, 363, 363, 369, 369, 383, 383, 412, 412, 438, 438, 457, 457, 461, 461, 548, 548, 554, 554, 579, 579, 584, 584, 593, 593, 605, 605, 612, 612, 652, 652, 933, 933, 951, 951, 1003, 1003, 1022, 1022, 1064, 1064, 1076, 1076, 1118, 1118, 1161, 1161], "q = (1/2, 1/2, 1/2)": [96, 96, 104, 104, 110, 110, 122, 122, 141, 141, 148, 148, 162, 162, 168, 168, 170, 170, 177, 177, 192, 192, 211, 211, 225, 225, 260, 260, 262, 262, 282, 282, 298, 298, 306, 306, 326, 326, 333, 333, 343, 343, 349, 349, 371, 371, 380, 380, 381, 381, 399, 399, 438, 438, 454, 454, 463, 463, 553, 553, 565, 565, 572, 572, 578, 578, 591, 591, 610, 610, 612, 612, 650, 650, 937, 937, 949, 949, 1003, 1003, 1026, 1026, 1068, 1068, 1077, 1077, 1131, 1131, 1142, 1142]}, "dispersion_cm-1": {"(ζ, 0, 0)": {"ζ = 0": [0, 0, 0, 81, 89, 107, 110, 116, 121, 128, 133, 150, 152, 160, 162, 164, 186, 187, 189, 193, 206, 208, 212, 214, 235, 241, 255, 264, 266, 269, 281, 291, 294, 298, 302, 314, 317, 327, 331, 336, 346, 350, 363, 363, 366, 376, 382, 385, 397, 401, 401, 411, 419, 432, 439, 453, 454, 468, 538, 549, 558, 562, 571, 573, 579, 588, 589, 596, 603, 604, 606, 610, 630, 683, 894, 928, 966, 972, 1006, 1015, 1026, 1028, 1060, 1069, 1075, 1082, 1092, 1113, 1143, 1221], "ζ = 1/4*": [34, 51, 84, 89, 104, 111, 119, 120, 127, 129, 136, 143, 151, 164, 165, 168, 181, 185, 187, 189, 198, 204, 207, 215, 220, 235, 252, 259, 273, 275, 282, 284, 293, 295, 300, 306, 323, 328, 332, 341, 342, 346, 355, 363, 367, 371, 379, 391, 395, 397, 400, 413, 429, 436, 436, 451, 453, 474, 536, 548, 557, 562, 572, 575, 581, 586, 589, 599, 600, 604, 607, 612, 631, 680, 893, 930, 971, 972, 1006, 1010, 1025, 1027, 1062, 1069, 1077, 1078, 1097, 1104, 1142, 1225], "ζ = 1/2": [55, 74, 104, 108, 110, 118, 122, 123, 136, 141, 145, 150, 153, 165, 168, 170, 173, 180, 183, 187, 192, 198, 200, 205, 210, 228, 258, 260, 267, 269, 278, 288, 290, 295, 298, 314, 317, 326, 332, 336, 345, 347, 348, 364, 366, 374, 383, 390, 395, 397, 399, 407, 429, 437, 440, 448, 457, 476, 535, 545, 557, 560, 571, 579, 584, 584, 588, 596, 601, 604, 607, 614, 632, 678, 893, 932, 972, 976, 1005, 1006, 1023, 1028, 1068, 1068, 1075, 1077, 1097, 1099, 1139, 1229]}, "(0, ζ, 0)": {"ζ = 0": [0, 0, 0, 81, 89, 107, 110, 117, 121, 132, 135, 150, 151, 160, 164, 167, 186, 187, 189, 192, 206, 208, 212, 214, 236, 243, 255, 264, 266, 268, 279, 291, 293, 302, 306, 314, 317, 327, 331, 332, 337, 350, 363, 364, 367, 376, 384, 385, 391, 397, 411, 419, 420, 425, 447, 452, 454, 483, 536, 551, 561, 563, 571, 574, 578, 587, 590, 596, 603, 604, 605, 610, 644, 659, 894, 958, 970, 971, 980, 1015, 1026, 1028, 1061, 1064, 1071, 1092, 1111, 1141, 1143, 1145], "ζ = 1/4*": [47, 48, 63, 96, 100, 109, 118, 122, 127, 130, 134, 140, 147, 166, 167, 180, 184, 186, 188, 192, 196, 197, 200, 213, 229, 244, 244, 252, 269, 272, 281, 286, 290, 304, 307, 314, 320, 328, 331, 334, 339, 350, 353, 365, 369, 375, 384, 385, 391, 406, 411, 412, 431, 436, 445, 449, 458, 476, 537, 547, 556, 560, 569, 577, 580, 584, 590, 593, 604, 607, 611, 616, 645, 658, 902, 944, 967, 978, 987, 1011, 1024, 1026, 1061, 1067, 1075, 1090, 1115, 1135, 1145, 1146], "ζ = 1/2": [79, 81, 86, 89, 112, 114, 122, 124, 131, 132, 148, 151, 155, 155, 166, 166, 173, 174, 190, 190, 195, 196, 211, 215, 215, 216, 248, 249, 270, 270, 285, 285, 299, 299, 302, 306, 326, 328, 331, 332, 346, 347, 353, 356, 372, 372, 386, 386, 402, 402, 408, 415, 436, 438, 451, 452, 462, 463, 540, 540, 551, 556, 570, 577, 581, 584, 588, 590, 606, 608, 616, 619, 646, 656, 920, 923, 972, 973, 1001, 1003, 1023, 1025, 1064, 1064, 1082, 1087, 1118, 1130, 1145, 1148]}, "(0, 0, ζ)": {"ζ = 0": [0, 0, 0, 81, 89, 107, 110, 116, 122, 128, 133, 150, 151, 160, 162, 164, 186, 187, 191, 193, 207, 212, 213, 220, 235, 241, 255, 264, 266, 269, 288, 291, 293, 298, 302, 314, 317, 328, 331, 336, 346, 350, 355, 363, 364, 370, 377, 385, 389, 397, 401, 411, 419, 426, 439, 454, 468, 489, 540, 549, 558, 563, 573, 575, 580, 587, 589, 596, 604, 604, 610, 611, 630, 664, 894, 928, 966, 971, 1010, 1015, 1026, 1028, 1060, 1069, 1075, 1092, 1113, 1121, 1141, 1143], "ζ = 1/4*": [47, 54, 86, 86, 104, 116, 118, 120, 124, 128, 137, 145, 150, 163, 164, 167, 174, 181, 182, 186, 199, 206, 222, 226, 231, 237, 245, 256, 268, 269, 285, 285, 294, 295, 307, 313, 325, 330, 332, 334, 342, 351, 354, 362, 364, 368, 377, 384, 388, 398, 401, 411, 423, 435, 439, 452, 470, 485, 542, 547, 556, 561, 569, 571, 586, 593, 593, 595, 602, 603, 611, 612, 636, 659, 901, 924, 973, 976, 1003, 1007, 1027, 1029, 1062, 1069, 1077, 1087, 1119, 1122, 1142, 1143], "ζ = 1/2": [75, 75, 102, 102, 124, 124, 125, 125, 139, 139, 144, 144, 147, 147, 165, 165, 174, 174, 177, 177, 197, 197, 222, 222, 229, 229, 244, 244, 269, 269, 279, 279, 297, 297, 313, 313, 326, 326, 332, 332, 349, 349, 353, 353, 367, 367, 380, 380, 393, 393, 406, 406, 432, 432, 447, 447, 477, 477, 544, 544, 559, 559, 566, 566, 591, 591, 596, 596, 601, 601, 613, 613, 647, 647, 913, 913, 988, 988, 990, 990, 1028, 1028, 1068, 1068, 1079, 1079, 1123, 1123, 1142, 1142]}}, "density_of_states": {"bin_width_cm-1": 100, "percent_of_modes": [4, 19, 14, 18, 9, 11, 7, 0, 0, 5, 8, 4, 0]}, "mean_frequency_cm-1": 460, "mean_frequency_by_element_cm-1": {"Fe": 260, "P": 634, "O": 486}, "debye_temperature_of_the_mean_frequency_K": 883, "widest_gap_cm-1": 191, "branch_groups": [{"branches": 58, "range_cm-1": [0, 489], "kinetic_energy_percent": {"O": 64, "Fe": 29}}, {"branches": 14, "range_cm-1": [535, 621], "kinetic_energy_percent": {"O": 68, "P": 26}}, {"branches": 2, "range_cm-1": [630, 702], "kinetic_energy_percent": {"O": 81, "Fe": 14}}, {"branches": 6, "range_cm-1": [893, 1015], "kinetic_energy_percent": {"O": 70, "P": 29}}, {"branches": 2, "range_cm-1": [1022, 1033], "kinetic_energy_percent": {"O": 84, "P": 15}}, {"branches": 8, "range_cm-1": [1060, 1229], "kinetic_energy_percent": {"O": 71, "P": 28}}], "zero_point_energy_meV_per_atom": 85.6, "vibrational_free_energy_meV_per_atom": {"50 K": 85, "100 K": 84, "200 K": 77, "298 K": 63, "600 K": -11, "1000 K": -163}, "vibrational_entropy_J_per_K_mol_atoms": {"50 K": 0.9, "100 K": 3.7, "200 K": 10.5, "298 K": 16.5, "600 K": 30.2, "1000 K": 41.9}, "isochoric_heat_capacity_J_per_K_mol_atoms": {"50 K": 2.2, "100 K": 6.5, "200 K": 13.1, "298 K": 16.9, "600 K": 21.9, "1000 K": 23.7}, "isochoric_specific_heat_at_298_K_J_per_g_K": 0.653, "mean_on_site_force_constant_N_per_m": {"Fe": 285, "P": 956, "O": 314}, "rms_displacement_along_one_axis_at_298_K_Å": {"Fe": 0.072, "P": 0.068, "O": 0.096}, "rms_displacement_along_one_axis_at_0_K_Å": {"Fe": 0.04, "P": 0.039, "O": 0.059}, "rms_displacement_by_axis_at_298_K_Å": {"Fe": {"a": 0.071, "b": 0.071, "c": 0.074}, "P": {"a": 0.069, "b": 0.065, "c": 0.072}, "O": {"a": 0.102, "b": 0.091, "c": 0.099}}}, "structure": {"cell": {"a": 7.351, "b": 7.249, "c": 7.329, "beta": 118.24}, "sites": [["Fe", "2a", 0, 0, 0], ["Fe", "4e", 0.2583, 0.2226, 0.774], ["P", "4e", 0.2541, 0.633, 0.9935], ["O", "4e", 0.0715, 0.7285, 0.4069], ["O", "4e", 0.2124, 0.5093, 0.8054], ["O", "4e", 0.2004, 0.1468, -0.0044], ["O", "4e", 0.252, 0.5168, 0.1646], ["O", "4e", 0.4527, 0.7406, 0.0668]], "relaxed_in": "r²SCAN+U (U = 2.5 eV on Fe)", "starting_structure": "a calculated one from the Materials Project"}, "ground_state": {"method": "r²SCAN+U", "program": "dft", "energy_above_hull_meV_per_atom": 59, "magnetic_order": "antiferromagnetic"}, "notes_on_the_results": {"notes": ["The zone's boundary is listed only where a wave doubles the cell. The softest mode there has 45% of its kinetic energy on Fe, 40% on O and 15% on P, and moves the atoms mostly along c.", "The forces are those of its calculated antiferromagnetic order at 0 K.", "The remaining notes are on the crystal's structure and ground state.", "Learned potentials relaxed some other structures of this formula and put them higher, and DFT didn't calculate them, so one may still be lower.", "In its magnetic order, a distortion shifts atoms by up to 0.02 Å, which is averaged out in the structure that is given."]}, "run_times": {"this_property": ["r²SCAN+U single point, 408 runs (spin-polarised): from 46 s (30 atoms, 96 k-points) to 2.5 min (60 atoms, 48 k-points) on 16 vCPUs (AMD EPYC), summing to 11 h.", "PBEsol+U single point, 3 runs (30 atoms, spin-polarised): from 17 s (36 k-points) to 56 s (5×5×5 k-mesh) on 16 vCPUs (AMD EPYC), summing to 94 s.", "PBEsol+U search for the lowest filling of the orbitals (30 atoms, 8 k-points, spin-polarised, light settings): 28 s on 4 vCPUs (AMD EPYC).", "PBEsol+U relaxation (30 atoms, 60 k-points, spin-polarised, 8 steps): 63 s on 16 vCPUs (AMD EPYC).", "PBEsol+U single point with band energies, 3 runs (30 atoms, 5×5×5 k-mesh, spin-polarised): from 65 s (bands at 108 k-points) to 70 s (bands at 45 k-points) on 16 vCPUs (AMD EPYC), summing to 3.4 min.", "PBEsol+U DFPT permittivity and Born charges with their ground state (30 atoms, 72 k-points, further k-points of its own for the field's response, spin-polarised): 2.9 min on 16 vCPUs (AMD EPYC).", "phonopy, phonon spectrum and thermal properties from given force constants (30 atoms): 9 s on 4 vCPUs (AMD EPYC).", "phonopy, phonon density of states from given force constants (30 atoms): 4 s on 4 vCPUs (AMD EPYC).", "phonopy, phonon dispersion from given force constants (30 atoms): 2 s on 4 vCPUs (AMD EPYC).", "Together these used 181 vCPU-hours."]}}